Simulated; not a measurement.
{"formula": "RaPtTeO6", "space_group": "P312", "property": "band gap", "method": {"name": "HSE06, without phonons or spin–orbit coupling, but for the values that name the coupling", "program": "dft", "known_error": "We have no test on such crystals, and in our tests on nine compounds of Pd, Pt or Ir without moments, none an oxide, fluoride or chloride, HSE06 missed the measured gap by 0.3 eV on average, either way."}, "notes": ["If this gap lies between the filled and the empty d levels of Pt, excitations within that shell can absorb light far below it.", "HSE06's band edges were sought on its k-mesh, at points where the ground state's bands lie at or near their edges, and where its own levels pointed to a narrower gap. So a place that symmetry doesn't fix is usually taken from those bands, and is only rough.", "The change that spin–orbit coupling makes to the gap is from HSE06 made self-consistent with it.", "Coordinates of k are in the reciprocal axes of the conventional cell.", "The remaining notes are on the crystal's structure and ground state.", "Nearly all the compounds of Ra from which the hull is built are copies of like elements' compounds, so a missing competing phase is likelier than usual."], "values": {"band_gap_eV": 3.92, "gap_type": "direct", "valence_top_at": "near k = (0.33, 0.33, 0.03)", "conduction_bottom_at": "near k = (0.33, 0.33, 0.03)", "least_direct_gap_eV": 3.92, "band_gap_with_spin_orbit_eV": 3.72, "least_direct_gap_with_spin_orbit_eV": 3.72}, "structure": {"cell": {"a": 5.268, "c": 6.022}, "sites": [["Ra", "1a", 0, 0, 0], ["Pt", "1d", "1/3", "2/3", 0.5], ["Te", "1f", "2/3", "1/3", 0.5], ["O", "6l", 0.379, 0.01, 0.681]], "relaxed_in": "r²SCAN", "starting_structure": "a guess, made by putting other elements into another crystal's structure, with its cell estimated from like compounds, by learned potentials and a fit to DFT's volumes"}, "ground_state": {"method": "r²SCAN", "program": "dft", "energy_above_hull_meV_per_atom": 0, "band_gap_eV": 2.59, "band_gap_with_spin_orbit_eV": 2.43, "magnetic_order": "none"}, "notes_on_the_results": {"notes": ["The valence bands are as high at M, to within 0.01 eV."]}, "run_times": {"this_property": ["HSE06 single point with band energies, 2 runs (9 atoms): 10 s (24 k-points, bands at 3 k-points) and 38 s (81 k-points, bands at 5 k-points) on 16 vCPUs.", "HSE06+SOC single point with band energies (9 atoms, 24 k-points, bands at 3 k-points): 3.3 min on 32 vCPUs (Intel Xeon).", "Together these used 2.0 vCPU-hours."]}}